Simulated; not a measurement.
{"formula": "RbCuHgSe2", "space_group": "P2/c", "property": "electric field gradients and quadrupole couplings", "method": {"name": "r²SCAN+rVV10", "program": "dft", "known_error": "These runs use's own PAW data, which differ from the ground state's."}, "notes": ["The gradients are for atoms at rest. Vzz is the tensor's principal value of largest size. A coupling is the size of eQVzz/h, for the isotope's tabulated quadrupole moment Q (Stone, IAEA, INDC(NDS)-0833, 2021).", "Spin–orbit coupling is left out, which can move the gradients at and beside Hg. In our tests it moved some heavy elements' by next to nothing, and Bi's in Bi₂Se₃ by over half.", "We haven't compared a gradient at Hg with measurement, so the known error doesn't cover it.", "The remaining notes are on the crystal's structure and ground state.", "r²SCAN+rVV10 puts Cu's and Ag's filled d levels too high, so such a compound's gap is typically 0.6 to 1.1 eV too narrow, and can close."], "structure": {"cell": {"a": 7.56, "b": 5.802, "c": 6.584, "beta": 109.05}, "sites": [["Rb", "2e", 0, 0.2571, 0.25], ["Cu", "2b", 0.5, 0.5, 0], ["Hg", "2f", 0.5, 0.0831, 0.25], ["Se", "4g", 0.2691, 0.2366, 0.8785]], "relaxed_in": "r²SCAN+rVV10", "starting_structure": "a calculated one from the Alexandria database"}, "values": {"sites": {"Rb": {"Vzz_1e21_V_per_m2": 2.66, "asymmetry": 0.19, "isotope": "87Rb", "quadrupole_coupling_size_MHz": 8.57, "highest_NQR_line_MHz": 4.31}, "Cu": {"Vzz_1e21_V_per_m2": -8.89, "asymmetry": 0.41, "isotope": "63Cu", "quadrupole_coupling_size_MHz": 47.3, "highest_NQR_line_MHz": 24.3}, "Hg": {"Vzz_1e21_V_per_m2": -20.2, "asymmetry": 0.52, "Vzz_axis": "at 20° to its shortest bond (to Se)", "isotope": "201Hg", "quadrupole_coupling_size_MHz": 189, "highest_NQR_line_MHz": 98.7}, "Se": {"Vzz_1e21_V_per_m2": 17.1, "asymmetry": 0.44}}}, "ground_state": {"method": "r²SCAN+rVV10", "program": "dft", "energy_above_hull_meV_per_atom": 63, "magnetic_order": "none"}, "run_times": {"this_property": ["r²SCAN+rVV10 single point with electric field gradients (10 atoms, 150 k-points): 36 s on 4 vCPUs (Intel Xeon)."]}}